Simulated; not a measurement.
{"formula": "Sc2GaB2", "space_group": "Cmmm", "property": "optical response and colour of a metal", "method": {"name": "r²SCAN", "program": "dft", "known_error": "In our tests on 21 metals, its reflectance near 633 nm missed the measured one by 4 percentage points in the median, but by 19 to 28 in copper, TiN and AuAl₂, and in an earlier test by 38 in VN."}, "notes": ["The spectrum is that of independent particles, without local fields or spin–orbit coupling. The free electrons' damping isn't calculated, but taken as 0.1 eV. The transitions between bands are smeared by 0.1 eV, and their lifetimes, which would smooth peaks and dips, are left out.", "A reflectance is a flat surface's at normal incidence, and the colour is that of its mirror reflection in daylight. They and ε are means over polarisations. The film is free-standing and has that mean ε, and the sunlight is AM1.5G. The sphere is far smaller than the wavelength, and a value for a range is a mean over photon energy. The dip is the lowest clear local minimum from 390 to 750 nm, and its place is only rough.", "The lowest plasmon is taken as the first energy at which ε₁ rises through zero with an ε₂ under 2, or under 5 if that zero is sharp. The strongest peak of energy loss can lie far higher. Over 8 eV ε₁ often grazes zero, so the plasmon can be many eV wide, and another zero could have counted. Its energy hasn't been tested against measurement."], "values": {"unscreened_plasma_energy_of_free_electrons_eV": 4.07, "least_unscreened_plasma_energy_over_polarisations_eV": 3.34, "polarisation_of_plasmon_and_onset": "along a", "lowest_plasmon_eV": 17.83, "interband_onset_eV": null, "reflectance_percent": {"450 nm": 44, "550 nm": 42, "633 nm": 42, "650 nm": 42}, "permittivity_at_633_nm": {"ε1": 5.3, "ε2": 13}, "dip_in_reflectance": {"wavelength_nm": 670, "reflectance_percent": 42}, "interband_ε2": {"0.5 eV": 35, "0.75 eV": 35, "1 eV": 22, "1.25 eV": 17, "1.5 eV": 14, "2 eV": 13, "3 eV": 14, "5 eV": 8.7}, "colour_CIELAB": {"L*": 71, "a*": -1, "b*": -2, "C*": 2}, "sunlight_absorbed_by_an_opaque_piece_percent": 49, "daylight_through_a_10_nm_film_percent": 31, "width_of_hyperbolic_range_eV": 0.0, "absorption_of_a_small_sphere_in_water_um2_per_um3": {"400 to 700 nm": 13, "700 to 1350 nm": 8.2}, "mean_interband_ε2_from_800_to_2500_nm": 24}, "structure": {"cell": {"a": 3.161, "b": 11.664, "c": 3.604}, "sites": [["Sc", "4i", 0, 0.1379, 0], ["Ga", "2c", 0.5, 0, 0.5], ["B", "4j", 0, 0.2834, 0.5]], "relaxed_in": "r²SCAN", "starting_structure": "a calculated one from the Open Quantum Materials Database"}, "ground_state": {"method": "r²SCAN", "program": "dft", "energy_above_hull_meV_per_atom": 85, "magnetic_order": "none"}, "notes_on_the_results": {"notes": ["The free electrons' plasma energy is 4.07 eV (5.1 along a, 3.6 along b and 3.3 along c). The plasmon is given for light polarised along a, where the crystal conducts best. That polarisation's ε₁ first rises through zero at 1.48 eV, but with an ε₂ of 7.8 that is too damped to count as a plasmon. The lowest zero that is sharp, or has little loss, is the plasmon at 17.83 eV.", "For light polarised along a, the ε₂ of the transitions between bands is already over 1 at 0.3 eV, the lowest energy that is looked at, so no onset is given. A clear window, in which it stays under 1 just above the plasmon, is looked for only where the plasmon lies under 5 eV.", "At 633 nm, by axis, ε is 7.6 + 9.9i along a, 2.7 + 16i along b and 5.7 + 14i along c. Depending on the polarisation, it reflects 36% along a, 48% along b and 43% along c, a contrast of 11 points by the unrounded values.", "The absorption of a small sphere of it in water has no strong, clear peak between 0.5 and 5 eV, but rises to 57 μm² per μm³ by 5 eV. The sphere's plasmon needs ε₁ near −3.5 and a small ε₂.", "From 0.54 eV to 1.47 eV, ε₁ is negative for one polarisation and positive for another, and that is the widest of several such stretches. But to count as hyperbolic it has to be larger in size than ε₂ in both, and no such range is 0.05 eV wide. Within that stretch it comes nearest at 1.00 eV, where ε is −18 + 14i along a, −12 + 31i along b and 6.8 + 26i along c."]}, "run_times": {"this_property": ["r²SCAN single point with independent-particle optics (5 atoms, 900 k-points, 450-point k-mesh for the optics, 53 bands, k·p interpolation between the k-points): 26 s on 4 vCPUs (AMD EPYC)."]}}